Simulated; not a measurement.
{"formula": "Ba3MgTa2O9", "space_group": "P-3m1", "property": "point defect", "of": {"defect": "Fe on Mg's site"}, "method": {"name": "HSE06 supercell at one k-point, with the atoms held where r²SCAN left them after a search in PBEsol, and corrected for its size", "program": "VASP 6.6.1, with our DFT code for the band gap and the permittivities, and pydefect 0.10.1 for the correction", "known_error": "Twelve levels of V to Ni in five semiconductors, none an oxide or halide, lay 0.2 eV too near the valence band on average and up to 0.75."}, "notes": ["Charges from +4 to −2 were calculated, in a supercell of 90 atoms whose images lie 10.0 Å apart. There, at one mean-value k-point, away from Γ, VASP relaxed 35 defect structures with PBEsol, and then, with r²SCAN, the best at each charge that the defect held. A relaxation stops, often at its first step in the second functional, once it is predicted to gain under 4 meV more in the first or 8 meV in the second, and that gain is counted. One that runs out of steps may have up to 50 meV left. The size correction (after Kumagai and Oba) uses a static permittivity of 23 to 30 by axis.", "An electron that might trap itself beside it wasn't sought.", "The remaining notes are on the crystal's structure and ground state.", "In a wide-gap oxide of Ti, V, Nb, Ta, Mo or W, the gap in r²SCAN is typically 0 to 15% below the measured edge of absorption, by our tests."], "caution": "Some of these results are doubtful; see the notes after them.", "values": {"stable_charges": null, "transition_levels": null}, "structure": {"cell": {"a": 5.781, "c": 7.103}, "sites": [["Ba", "1a", 0, 0, 0], ["Ba", "2d", "1/3", "2/3", 0.3363], ["Mg", "1b", 0, 0, 0.5], ["Ta", "2d", "1/3", "2/3", 0.823], ["O", "3e", 0.5, 0, 0], ["O", "6i", 0.1719, 0.8281, 0.6752]], "relaxed_in": "r²SCAN", "starting_structure": "a measured one from the Crystallography Open Database"}, "ground_state": {"method": "r²SCAN", "program": "our DFT code", "energy_above_hull_meV_per_atom": 0, "magnetic_order": "none"}, "notes_on_the_results": {"notes": ["VASP then ran HSE06 on seven of the defect's structures and on the perfect cell, with the atoms held. Those are the states that were stable in r²SCAN or might become so, with any other spin that lay lowest in PBEsol but that neither of the two could hold, and the hybrid hasn't tested any other charge. The valence-band top is the perfect cell's highest level, moved by r²SCAN's step from its k-point to the true top, and the gap of 4.9 eV is HSE06's by our DFT code. These values leave out spin–orbit coupling, which narrows the ground state's gap by 0.09 eV.", "Its levels in HSE06 aren't settled, since not every run finished soundly.", "Counting from the valence-band top, the study from r²SCAN's energies, in the same gap, has (+3/+1) at 1.10 eV; (+1/0) at 3.06 eV; (0/−1) at 4.42 eV.", "These further numbers aren't settled. A state at a charge of −2 isn't counted, since some of the charge is in a band. If it is counted, then by HSE06's own states, at +3, +2, +1, 0, −1 and −2, (+3/+1) lies 0.32 eV above the valence-band top, (+1/0) lies 2.13 eV below the conduction-band bottom, (0/−1) lies 0.09 eV below the conduction-band bottom and (−1/−2) lies 0.04 eV below the conduction-band bottom. The energy of so spread an electron depends on the cell. At its one k-point, the perfect crystal's lowest empty level lies 0.16 eV above the conduction-band bottom, and the electron gains up to 0.11 eV by exchange with itself."]}, "run_times": {"this_property": ["Our DFT code, r²SCAN single point (15 atoms, 4×4×4 k-mesh): 9 s on 4 vCPUs (AMD EPYC).", "Our DFT code, HSE06 single point with band energies (15 atoms, 36 k-points, bands at 1 k-point): 26 s on 16 vCPUs (AMD EPYC).", "Our DFT code, r²SCAN single point with band energies (15 atoms, 100 k-points, bands at 4 k-points): 12 s on 4 vCPUs (AMD EPYC).", "Our DFT code, r²SCAN DFPT Γ-point phonons, permittivity and Born charges with their ground state (15 atoms, 4×4×4 k-mesh, further k-points of its own for the field's response): 30 s on 16 vCPUs (AMD EPYC).", "pydefect, finite-size charge corrections, 40 runs: 2 to 3 s each on 4 vCPUs (AMD EPYC), summing to 1.7 min.", "Its runs, timed or not, include those on the perfect crystal, and the semilocal search for the defect's structures."]}}